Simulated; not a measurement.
{"formula": "LiY2Si2", "space_group": "P4/mbm", "property": "magnetic moments under pressure", "method": {"name": "r²SCAN, from cells of slightly less and more volume with the shape and atoms relaxed, at 0 K", "program": "dft", "known_error": "In our tests of r²SCAN on three strongly magnetic metals, the net moment's fall with pressure was within 12% of the measured one in two of them, but three times too small in YFe₂, and in 29 crystals whose d ln m/d ln V was 1 or more, another meta-GGA found no magnetic order in half, and typically differed by a factor of two in the rest."}, "caution": "Some of these results are doubtful; see the notes after them.", "values": {"log_moment_slope_with_log_volume": 0.4, "hydrostatic_bulk_modulus_GPa": 70.2}, "structure": {"cell": {"a": 7.215, "c": 4.147}, "sites": [["Li", "2a", 0, 0, 0], ["Y", "4h", 0.1787, 0.6787, 0.5], ["Si", "4g", 0.3825, 0.8825, 0]], "relaxed_in": "r²SCAN", "starting_structure": "a calculated one from the Materials Project"}, "ground_state": {"method": "r²SCAN", "program": "dft", "energy_above_hull_meV_per_atom": 53, "magnetic_order": "ferromagnetic"}, "notes_on_the_results": {"notes": ["With 2% less and more volume (steps of 0.02 in ln V), and the shape and atoms relaxed, in the same magnetic order, the pressure changes by +1.46 and −1.35 GPa, which is a bulk modulus of 70.2 GPa. Each 1% of volume changes a by 0.39% and c by 0.22%.", "The integral of the spin density's size, which is 0.16 μB per atom, changes by −0.88% when squeezed and by +0.71% when stretched, so d ln m/d ln V is 0.40. The net moment changes by −0.007 and +0.006 μB per formula unit.", "Its elastic constants didn't settle whether the structure is mechanically stable, and these results are for it with its symmetry kept.", "The remaining notes are on the crystal's structure and ground state.", "DFT often gives a metal weak moments that the real one lacks, so this one's may not be real."]}, "run_times": {"this_property": ["r²SCAN relaxation in a fixed cell, 5 runs (10 atoms, 400 k-points, spin-polarised): from 15 s (2 steps) to 25 s (3 steps) on 16 vCPUs (AMD EPYC), summing to 92 s."]}}